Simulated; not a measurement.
{"formula": "Sn(NH3)2F4", "space_group": "P2_1/c", "property": "electric field gradients and quadrupole couplings", "method": {"name": "r²SCAN+rVV10", "program": "dft", "known_error": "In our tests on 74 crystals, 83 quadrupole couplings of various elements lay typically 10% from the measured ones, and within 25% four times in five, though small ones can be far off."}, "notes": ["The gradients are for atoms at rest. Vzz is the tensor's principal value of largest size. A coupling is the size of eQVzz/h, for the isotope's tabulated quadrupole moment Q (Stone, IAEA, INDC(NDS)-0833, 2021). A site's number counts its element's sites in the structure's order.", "Spin–orbit coupling is left out, which can move the gradients at and beside Sn. In our tests it moved some heavy elements' by next to nothing, and Bi's in Bi₂Se₃ by over half.", "Our tests had no ²H, and no ¹⁴N in a molecule. Where water or a CH₃, NH₃ or NH₄ group turns, a measured coupling is an average, and can be far smaller.", "The remaining notes are on the crystal's structure and ground state.", "In a crystal of molecules, the gap in r²SCAN+rVV10 was typically 35 to 45% narrower than by G₀W₀ in our tests."], "values": {"sites": {"Sn": {"Vzz_1e21_V_per_m2": -7.92, "asymmetry": 0.63}, "N": {"Vzz_1e21_V_per_m2": -2.79, "asymmetry": 0.14, "Vzz_axis": "at 69° to the line to its nearest atom, an H", "isotope": "14N", "quadrupole_coupling_size_MHz": 1.38, "highest_NQR_line_MHz": 1.08}, "H1": {"Vzz_1e21_V_per_m2": 3.06, "asymmetry": 0.06, "isotope": "2H", "quadrupole_coupling_size_MHz": 0.211, "highest_NQR_line_MHz": 0.162}, "H2": {"Vzz_1e21_V_per_m2": 3.21, "asymmetry": 0.04, "isotope": "2H", "quadrupole_coupling_size_MHz": 0.222, "highest_NQR_line_MHz": 0.169}, "H3": {"Vzz_1e21_V_per_m2": 3.39, "asymmetry": 0.02, "isotope": "2H", "quadrupole_coupling_size_MHz": 0.234, "highest_NQR_line_MHz": 0.177}, "F1": {"Vzz_1e21_V_per_m2": 10.5, "asymmetry": 0.21}, "F2": {"Vzz_1e21_V_per_m2": 10.3, "asymmetry": 0.01}}}, "structure": {"cell": {"a": 5.057, "b": 6.049, "c": 8.451, "beta": 114.73}, "sites": [["Sn", "2a", 0, 0, 0], ["N", "4e", 0.2699, 0.2111, 0.5653], ["H", "4e", 0.205, 0.1133, 0.4565], ["H", "4e", 0.2479, 0.1266, 0.6636], ["H", "4e", 0.4839, 0.2521, 0.1014], ["F", "4e", 0.0096, 0.5065, 0.7381], ["F", "4e", 0.3424, 0.6968, 0.5791]], "relaxed_in": "r²SCAN+rVV10", "starting_structure": "a calculated one from the Materials Project"}, "ground_state": {"method": "r²SCAN+rVV10", "program": "dft", "energy_above_hull_meV_per_atom": 0, "magnetic_order": "none"}, "notes_on_the_results": {"notes": ["Among the atoms of N, Vzz lies along 2 different directions.", "By Löwdin's projections, N's p orbital along the axis of Vzz holds 1.56 electrons, and the two across it 1.38 each on average. These counts move charge from anions to cations, so they compare only between sites with like neighbours, and to about 0.03 electron. In our tests an imbalance of under 0.2 electron followed the gradient poorly."]}, "run_times": {"this_property": ["r²SCAN+rVV10 single point with electric field gradients (26 atoms, 144 k-points): 11 s on 16 vCPUs (AMD EPYC).", "r²SCAN+rVV10 single point (26 atoms, 144 k-points): 14 s on 16 vCPUs (AMD EPYC).", "Together these used 6.7 vCPU-minutes."]}}